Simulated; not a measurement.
{"formula": "Li4MnFe3(BO3)4", "space_group": "P1", "property": "band gap", "method": {"name": "HSE06, without phonons or spin–orbit coupling", "program": "dft", "known_error": "In our tests on 44 magnetic insulators of 3d metals, HSE06 missed the measured gap, mostly an edge of absorption, by 0.7 eV on average, and was usually too wide."}, "notes": ["Whether the gap is direct is judged in the zone of the magnetic cell, which is twice as large as the crystal's primitive cell and folds its bands.", "Excitations within a partly filled d shell can absorb light far below this gap.", "The remaining notes are on the crystal's structure and ground state.", "r²SCAN+U can choose the wrong magnetic order, or give one to a crystal that really has none."], "caution": "The crystal's structure or ground state is in some doubt; see the notes after the results.", "structure": {"cell": {"a": 5.166, "b": 5.158, "c": 10.193, "alpha": 90.54, "beta": 90.74, "gamma": 119.95}, "sites": [["Li", "1a", 0, 0, 0], ["Li", "1a", 0.0129, 0.9886, 0.498], ["Li", "1a", 0.3235, 0.3314, 0.2509], ["Li", "1a", 0.34, 0.3068, 0.7508], ["Mn", "1a", 0.3337, 0.6582, 0.9684], ["Fe", "1a", 0.671, 0.9727, 0.716], ["Fe", "1a", 0.6614, 0.3241, 0.4699], ["Fe", "1a", 0.9826, 0.6543, 0.219], ["B", "1a", 0.3355, 0.6599, 0.4601], ["B", "1a", 0.6669, 0.9919, 0.2125], ["B", "1a", 0.6667, 0.3199, 0.9593], ["B", "1a", 1.0014, 0.6515, 0.7089], ["O", "1a", 0.0264, 0.9293, 0.6947], ["O", "1a", 0.0852, 0.6831, 0.4327], ["O", "1a", 0.2476, 0.6305, 0.7468], ["O", "1a", 0.3166, 0.3844, 0.4469], ["O", "1a", 0.3893, 0.2918, 0.9447], ["O", "1a", 0.4111, 0.7218, 0.1844], ["O", "1a", 0.6028, 0.9083, 0.4985], ["O", "1a", 0.6455, 0.2384, 0.2504], ["O", "1a", 0.7028, 0.0765, 0.9296], ["O", "1a", 0.7292, 0.3961, 0.6825], ["O", "1a", 0.9091, 0.5874, 0.0016], ["O", "1a", 0.9443, 0.0174, 0.1985]], "relaxed_in": "r²SCAN+U (U = 1.7 eV on Mn and 2.5 eV on Fe)", "starting_structure": "a calculated one from the Materials Project"}, "values": {"band_gap_eV": 3.61, "gap_type": "indirect, but nearly direct", "least_direct_gap_eV": 3.62, "sizes_of_the_largest_moments_within_atomic_spheres_μB": {"Mn": 4.13, "Fe": 3.37}}, "ground_state": {"method": "r²SCAN+U", "program": "dft", "energy_above_hull_meV_per_atom": 2, "band_gap_eV": 2.99, "magnetic_order": "antiferromagnetic"}, "notes_on_the_results": {"notes": ["The remaining notes are on the crystal's structure and ground state.", "The lowest calculated mixture of competing phases rests on the fitted energy of Fe, with which that metal's compounds are usually off by 0.1 eV for each of its atoms, and seldom by over 0.3. Alloys and other metal-rich compounds of Fe are left out in r²SCAN+U, and one of them might lower the mixture."]}, "run_times": {"this_property": ["HSE06 single point with band energies (48 atoms, 16 k-points, bands at 4 k-points, spin-polarised): 3.2 min on 16 vCPUs (AMD EPYC)."]}}